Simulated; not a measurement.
{"formula": "Sc4V2In3N3", "space_group": "C2/c", "property": "magnetic ground state among collinear orders", "method": {"name": "r²SCAN", "program": "dft", "known_error": "On metals of V to Ni other than oxides and halides in our tests, it told rightly whether a magnet has a net moment or is an antiferromagnet in 82 of 96, made strong magnets' net moments 14% too large on average, and gave moments to 13 of 22 that have no magnetic order. Its competing phases and elements may have used any of our builds. Put on one zero, their energies agreed within 0.13 meV per atom in nine of ten, but about one magnetic run in fifty ended in another state."}, "notes": ["The moments are spins alone, and a site's is that within a sphere whose radius is about 0.4 of its atom's shortest bond.", "A label such as In1 counts that element's sites, in the structure's order.", "Plain r²SCAN's moments in the antiferromagnetic metals that we tested were about right where the measured ones are large, but 1 to 2 μB too high where those are about 2 μB or less. Plain r²SCAN also gives moments, small or large, to many metals that have no magnetic order."], "caution": "Some of these results are doubtful; see the notes after them.", "values": {"magnetic_order": "antiferromagnetic", "kind_of_order_is_decided_in_this_method": true, "net_moment_μB_per_formula_unit": 0.0, "site_moments_μB": {"V": [1.38, -1.38], "In1": [0.04, -0.04], "In2": [0.04, -0.04]}, "list_of_orders": [{"order": "the ground state's order (spins opposed in all of the V–V pairs at 2.75 Å, all at 4.27 Å and none at 5.07 Å)", "energy_meV_per_magnetic_atom": -190}, {"order": "spins opposed in all of the V–V pairs at 2.75 Å, all at 4.27 Å and all at 5.07 Å", "energy_meV_per_magnetic_atom": -173}, {"order": "spins opposed in all of the V–V pairs at 2.75 Å, half at 4.27 Å and none at 5.07 Å", "energy_meV_per_magnetic_atom": -160}, {"order": "spins opposed in all of the V–V pairs at 2.75 Å, none at 4.27 Å and all at 5.07 Å", "energy_meV_per_magnetic_atom": -114}, {"order": "parallel spins (0.7 μB on V)", "energy_meV_per_magnetic_atom": 0}]}, "structure": {"cell": {"a": 9.569, "b": 5.535, "c": 14.665, "beta": 102.52}, "sites": [["Sc", "8f", 0.1112, 0.0841, 0.0827], ["Sc", "8f", 0.2229, 0.0824, 0.4173], ["V", "8f", 0.0572, 0.4187, 0.9271], ["In", "4e", 0, 0.8952, 0.25], ["In", "8f", 0.1562, 0.4265, 0.25], ["N", "4c", 0.25, 0.25, 0], ["N", "8f", 0.083, 0.2506, 0.5]], "relaxed_in": "r²SCAN", "starting_structure": "a calculated one from the Open Quantum Materials Database"}, "ground_state": {"method": "r²SCAN", "program": "dft", "energy_above_hull_meV_per_atom": 72}, "notes_on_the_results": {"notes": ["By their coarse meshes of k-points, the list's energies can be several meV off.", "Spins are opposed in all of the V–V pairs at 2.75 Å. The spins form (001) layers 2.1 to 5.1 Å apart, two up and two down. The pairs that N bridges at over 140° are V–N–V at 4.27 Å (180°), all opposed. Only some starts reach its moments, and DFT often gives such a metal moments that the real one lacks, so this one's may not be real.", "This is the lowest state found from 20 collinear starts. The list's distances and energies, per V, are from rougher runs with fewer k-points, on one structure close to the final one. With the two compared states relaxed and with the full k-points, this state lies 112 meV per V below the state without moments. The list leaves out further states, from −65 up."]}}